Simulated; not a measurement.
{"property": "binding energies and charge levels of a defect pair", "host": "4H-SiC", "formula": "SiC", "space_group": "P6_3mc", "defect": "B on a site of C next to Si on a site of C", "symbol": "B_C–Si_C", "method": "The defects' values and the gaps are calculated by DFT, and not measured. The main ones are the hybrid HSE06's, with r²SCAN's beside them where those were obtained. The program is the DFT code, a plane-wave PAW code, at 420 eV, with one mean-value k-point in each supercell. In every functional the cell is held at r²SCAN's lattice, and the host's sites and the distances between them are r²SCAN's. At each charge r²SCAN relaxed many starts in the small cell (sites, bonds made or broken, spins and random moves), and the best of those in the main cell. HSE06 then relaxed the best few at the charges that might be stable, with further starts where a carrier might settle on one atom. In the main cell the lowest states' energies add r²SCAN's change from that k-point to a 2×2×2 mesh. Charged cells have Kumagai and Oba's correction (Phys. Rev. B 89, 195205), by our own code, with the static permittivity. Band edges are the perfect crystal's in the same functional, a hybrid's from a coarse mesh plus r²SCAN's change to a fine one, and they aren't shifted to the measured gap. As a check of the size, r²SCAN's lowest structures were relaxed again in the large cell. There is no spin–orbit coupling, dispersion term or vibrational energy. Each run's spin is collinear and fixed. Open shells with no net spin were tried only on dangling bonds in a covalent crystal, or where some moments had turned over by themselves. Holes on separate anions were mostly tried only with parallel spins, so their net spin is undecided.", "known_error": "Against 60 measured levels of pairs, most of them in Si and none a deep one in an oxide, this method's HSE06 missed by 0.09 eV on average and by at most 0.42, so close levels or spins may be in the wrong order, and 14 of the 60 came out metastable or at or beyond a band's edge. Against 18 measured binding energies HSE06 missed by 0.21 eV on average and by at most 0.74, nearly always binding too strongly. Other functionals' values weren't checked against measurements. Levels in wide-gap oxides and nitrides are probably less sure, since they move with the share of exact exchange. The large cell moved about 95% of r²SCAN's levels and bindings by 0.09 eV or less, though it tends to move a layered host's further. Searching 61 defects again, with three times the random moves, found a lower state in HSE06 for 5 of them, by 0.2 to 0.5 eV, and at 7 of 183 stable charges.", "definitions": "The two parts are nearest neighbours of their kinds of site, and an interstitial lies beside its partner or on an atom beside it. A binding energy is the separate parts' energy less the pair's, so it's positive where they attract. At a fixed charge the parts share it in the cheapest way that their counted states allow, which may leave a hole (h⁺) or an electron (e⁻) to the crystal. At a given Fermi level each has its own stable charge, and electrons come and go at that level. A neutral defect is the lowest of its neutral state and its charged ones with their carriers given to the crystal, at the band's edge or self-trapped. Each charge has the lowest sites, shape and spin that were found for it, so a level may join states on unlike sites. Levels are thermodynamic. Stable charges, structures and unlabelled values are HSE06's. A level at or just beyond an edge is of a localised state, and may lie inside the real gap, above all where HSE06's is too narrow. Another functional's values are for the same charges, from its own valence band, and may lie outside its own gap. They're left out where no such state was obtained in it, or its lowest isn't counted. A state isn't counted if a carrier has over 30% of its weight spread on the far half of the atoms, so shallow, hydrogen-like levels are missing, and such a donor or acceptor shows as charged across the gap. Nor is one in which the host breaks down at an extreme charge, by joining its anions with more holes than the parts bring or by further atoms leaving their sites, though most that have a milder charge's shape do count, as do most pairs with v_O at +2. Such states weren't searched in full. A state's energy is its cell's less the perfect cell's, with its electrons exchanged at the valence band's top and no reservoir for its atoms. Its nearest atoms are in Å from its middle. An atom's moment is the spin in its share of the cell, which can be a neighbour's dangling bond's. A small v is a vacancy.", "notes_with_values_in_HSE06_unless_they_name_another_method": [], "band_gap_eV": {"HSE06": 3.14, "r2SCAN": 2.6}, "binding_energies": {"at_fixed_charge": [{"reaction": "B_C(0) + Si_C(+1) → B_C–Si_C(+1)", "binding_eV": {"HSE06": 1.51, "r2SCAN": 1.28, "r2SCAN_in_the_large_cell": 1.3}}, {"reaction": "B_C(0) + Si_C(0) → B_C–Si_C(0)", "binding_eV": {"HSE06": 0.8, "r2SCAN": 0.74, "r2SCAN_in_the_large_cell": 0.79}}, {"reaction": "B_C(-1) + Si_C(0) → B_C–Si_C(-1)", "binding_eV": {"HSE06": 0.04, "r2SCAN": 0.04, "r2SCAN_in_the_large_cell": 0.06}}], "by_fermi_level_in_HSE06": [{"fermi_level": "the valence band's top", "reaction": "B_C(+1) + Si_C(+1) + e⁻ → B_C–Si_C(+1)", "binding_eV": {"HSE06": 1.42}}, {"fermi_level": "mid-gap", "reaction": "B_C(-1) + Si_C(0) → B_C–Si_C(-1)", "binding_eV": {"HSE06": 0.04}}, {"fermi_level": "the conduction band's bottom", "reaction": "B_C(-1) + Si_C(0) → B_C–Si_C(-1)", "binding_eV": {"HSE06": 0.04}}], "between_neutral_defects_in_HSE06": {"binding_eV": {"HSE06": 0.8}, "with_their_carriers_in_the_crystal": []}}, "stable_charges_in_HSE06": [1, 0, -1], "charge_transition_levels": [{"transition": "(+1/0)", "above_valence_band_eV": {"HSE06": 1.01, "r2SCAN": 0.59, "r2SCAN_in_the_large_cell": 0.59}, "below_conduction_band_in_HSE06_eV": 2.13}, {"transition": "(0/-1)", "above_valence_band_eV": {"HSE06": 1.36, "r2SCAN": 1.05, "r2SCAN_in_the_large_cell": 1.04}, "below_conduction_band_in_HSE06_eV": 1.78}], "levels_at_or_just_beyond_an_edge_in_HSE06": [{"transition": "(+2/+1)", "above_valence_band_eV": {"HSE06": -0.06, "r2SCAN": -0.34}, "below_conduction_band_in_HSE06_eV": 3.2}], "parts_alone": {"B_C": {"stable_charges_in_HSE06": [1, 0, -1], "charge_transition_levels": [{"transition": "(+1/0)", "above_valence_band_eV": {"HSE06": 0.09, "r2SCAN": -0.1, "r2SCAN_in_the_large_cell": -0.04}, "below_conduction_band_in_HSE06_eV": 3.05}, {"transition": "(0/-1)", "above_valence_band_eV": {"HSE06": 0.6, "r2SCAN": 0.34, "r2SCAN_in_the_large_cell": 0.31}, "below_conduction_band_in_HSE06_eV": 2.54}]}, "Si_C": {"stable_charges_in_HSE06": [1, 0], "charge_transition_levels": [{"transition": "(+1/0)", "above_valence_band_eV": {"HSE06": 0.3, "r2SCAN": 0.05, "r2SCAN_in_the_large_cell": 0.07}, "below_conduction_band_in_HSE06_eV": 2.84}]}}, "states": [{"method": "HSE06, with r²SCAN's change to the finer mesh in its energy", "charge": 5, "stable_for_fermi_levels_eV": null, "net_spin_μB": 0, "structure": "One B lies on a 4-fold site of C, with 5 Si at 1.91 to 2.02 Å. One Si lies between the sites, with 2 C at 1.90 to 1.95 Å, 1 B at 1.91 Å and 6 Si at 2.34 to 2.63 Å. A 4-fold site of C is empty, 3.06 Å from the B and 1.69 Å from the Si. Those two atoms are 1.91 Å apart.", "energy_eV": {"HSE06": -284.522}, "of_which_Kumagai_Oba_correction_eV": 4.204}, {"method": "HSE06, with r²SCAN's change to the finer mesh in its energy", "charge": 4, "stable_for_fermi_levels_eV": null, "net_spin_μB": 1, "structure": "One B lies on a 4-fold site of C, with 5 Si at 1.91 to 2.06 Å. One Si lies between the sites, with 1 B at 1.92 Å, 2 C at 2.05 Å and 6 Si at 2.27 to 2.58 Å. A 4-fold site of C is empty, 3.02 Å from the B and 1.53 Å from the Si. Those two atoms are 1.92 Å apart. Its largest moments, in μB, are 0.19 on Si, 0.19 on Si and 0.18 on Si.", "energy_eV": {"HSE06": -284.707}, "of_which_Kumagai_Oba_correction_eV": 2.752}, {"method": "HSE06, with r²SCAN's change to the finer mesh in its energy", "charge": 3, "stable_for_fermi_levels_eV": null, "net_spin_μB": 0, "structure": "One Si lies between the sites, with 1 B at 2.00 Å, 1 C at 2.05 Å and 4 Si at 2.22 to 2.61 Å. One B lies on a 4-fold site of C, with 5 Si at 1.93 to 2.06 Å. A 4-fold site of C is empty, 1.24 Å from the Si and 2.96 Å from the B. Those two atoms are 2.00 Å apart.", "energy_eV": {"HSE06": -285.056}, "of_which_Kumagai_Oba_correction_eV": 1.581}, {"method": "HSE06, with r²SCAN's change to the finer mesh in its energy", "charge": 2, "stable_for_fermi_levels_eV": null, "net_spin_μB": 1, "structure": "One B lies on a 4-fold site of C, with 5 Si at 1.91 to 2.24 Å. One Si lies 0.58 Å from a 4-fold site of C, with 4 Si at 2.21 to 2.50 Å and 1 B at 2.24 Å. Those two atoms are 2.24 Å apart. Of the host's other atoms, these have drawn together: Si–Si from 3.08 to 2.56 Å, Si–Si from 3.08 to 2.55 Å, Si–Si from 3.08 to 2.54 Å and Si–C from 3.15 to 2.23 Å. Its largest moments, in μB, are 0.29 on Si and 0.10 on Si.", "energy_eV": {"HSE06": -285.264}, "of_which_Kumagai_Oba_correction_eV": 0.726}, {"method": "HSE06, with r²SCAN's change to the finer mesh in its energy", "charge": 1, "stable_for_fermi_levels_eV": [0.0, 1.01], "net_spin_μB": 0, "structure": "One Si lies 0.34 Å from a 4-fold site of C, with 4 Si at 2.17 to 2.33 Å and 1 B at 2.48 Å. One B lies on a 4-fold site of C, with 5 Si at 1.92 to 2.48 Å. Those two atoms are 2.48 Å apart.", "energy_eV": {"HSE06": -285.325}, "of_which_Kumagai_Oba_correction_eV": 0.206, "nearest_atoms": ["Si -0.63 -1.07 -0.01", "B 0.63 1.07 0.01", "Si -1.03 0.88 0.96", "Si 2.30 0.37 0.74", "Si 0.68 1.31 -1.93", "Si 0.63 3.11 0.73", "Si 0.95 -2.32 0.80", "Si -0.84 -1.30 -2.16", "Si -2.52 -2.19 0.77"]}, {"method": "HSE06, with r²SCAN's change to the finer mesh in its energy", "charge": 0, "stable_for_fermi_levels_eV": [1.01, 1.36], "net_spin_μB": 1, "structure": "One Si lies on a 4-fold site of C, with 4 Si at 2.16 to 2.20 Å. One B lies on a 4-fold site of C, with 4 Si at 1.92 to 1.98 Å. Those two atoms are 2.95 Å apart. Its largest moments, in μB, are 0.23 on B, 0.18 on Si and 0.12 on Si.", "energy_eV": {"HSE06": -284.315}, "of_which_Kumagai_Oba_correction_eV": 0, "nearest_atoms": ["Si -0.75 -1.27 -0.01", "B 0.75 1.27 0.01", "Si -0.91 0.75 0.84", "Si 2.32 0.39 0.70", "Si 0.72 1.31 -1.93", "Si 0.70 3.13 0.68", "Si 0.96 -2.34 0.76", "Si -0.80 -1.33 -2.16", "Si -2.54 -2.31 0.74"]}, {"method": "HSE06, with r²SCAN's change to the finer mesh in its energy", "charge": -1, "stable_for_fermi_levels_eV": [1.36, 3.14], "net_spin_μB": 0, "structure": "One Si lies on a 4-fold site of C, with 4 Si at 2.15 Å. One B lies on a 4-fold site of C, with 4 Si at 1.89 to 1.92 Å. Those two atoms are 3.12 Å apart.", "energy_eV": {"HSE06": -282.955}, "of_which_Kumagai_Oba_correction_eV": 0.118, "nearest_atoms": ["Si -0.79 -1.34 -0.01", "B 0.79 1.34 0.01", "Si 0.77 3.13 0.64", "Si -0.83 0.67 0.76", "Si 2.32 0.40 0.66", "Si 0.75 1.30 -1.91", "Si -2.53 -2.38 0.71", "Si 0.97 -2.36 0.72", "Si -0.78 -1.36 -2.16"]}], "search": {"charges_tried": [-3, -2, -1, 0, 1, 2, 3, 4, 5], "r2SCAN_relaxations_in_the_small_cell": 499, "r2SCAN_relaxations_in_the_main_cell": 44, "HSE06_relaxations": 28}, "host_crystal": {"lattice": "relaxed in r²SCAN", "primitive_cell_Å": ["3.0775 0.0000 0.0000", "-1.5388 2.6652 0.0000", "0.0000 0.0000 10.0765"], "atoms_Å": ["Si 0.0000 0.0000 10.0762", "Si 0.0000 0.0000 5.0380", "Si 0.0000 1.7768 2.5194", "Si 1.5388 0.8884 7.5577", "C 0.0000 0.0000 1.8885", "C 0.0000 0.0000 6.9268", "C 0.0000 1.7768 4.4143", "C 1.5388 0.8884 9.4526"], "static_permittivity_in_r2SCAN_xx_yy_zz": [9.7, 9.7, 10.4], "supercells": {"small": {"atoms": 96, "nearest_image_Å": 10.7}, "main": {"atoms": 160, "nearest_image_Å": 12.3, "matrix": [[0, 4, 0], [2, -1, -1], [-5, -2, 0]], "k_point": [0.188, 0.145, 0.25]}, "large": {"atoms": 320, "nearest_image_Å": 15.9}}}, "run_times": ["search of many r²SCAN relaxations, four at a time, in the small cell, 12 runs (96 atoms): 546 to 1,322 s each on 16 vCPUs (AMD EPYC).", "r²SCAN relaxation, in the main cell, 45 runs: 23 to 186 s each on 8 vCPUs (AMD EPYC, Intel Xeon).", "HSE06 band edges, in the primitive cell (8 atoms): 8 s on 32 vCPUs (AMD EPYC).", "r²SCAN band edges, in the primitive cell, 2 runs (8 atoms): 6 to 10 s each on 32 vCPUs (AMD EPYC).", "HSE06 relaxation, in the main cell, 29 runs: 5 to 14 s each on one H100.", "r²SCAN single point, in the main cell on 2×2×2 k-points, 33 runs: 29 to 91 s each on 16 vCPUs (AMD EPYC, Intel Xeon).", "r²SCAN single point, in the main cell, 14 runs: 22 to 48 s each on 8 vCPUs (AMD EPYC).", "r²SCAN relaxation, in the large cell: 31 s on 32 vCPUs (AMD EPYC).", "r²SCAN relaxation, in the large cell, 5 runs: 4 to 10 s each on one H100."]}